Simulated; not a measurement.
{"formula": "Sr5Ca3Mn6Fe2O24", "space_group": "Pm", "property": "band gap", "method": {"name": "HSE06, without phonons or spin–orbit coupling", "program": "dft", "known_error": "In our tests HSE06 and r²SCAN disagreed on which magnets are half-metals, as on Co₂MnSi and Co₂FeSi, and we have no test of one spin's gap against measurement."}, "notes": ["HSE06 exaggerates a metal's splitting of the spins, and can make a half-metal of one that really has no such gap, or no moments.", "The calculation keeps the crystal's symmetry, so it could miss a gap that needs orbitals or charges to order, or atoms to pair.", "The remaining notes are on the crystal's structure and ground state.", "r²SCAN+U can choose the wrong magnetic order, or give one to a crystal that really has none."], "caution": "The crystal's structure or ground state is in some doubt; see the notes after the results.", "structure": {"cell": {"a": 7.617, "b": 7.556, "c": 7.575, "beta": 90.06}, "sites": [["Sr", "1a", 0, 0, 0], ["Sr", "1a", 0.0073, 0, 0.5006], ["Sr", "1a", 0.5025, 0, 0.5005], ["Sr", "1b", -0.0026, 0.5, 0.4997], ["Sr", "1b", 0.9861, 0.5, 0.9993], ["Ca", "1a", 0.4952, 0, 1.0005], ["Ca", "1b", 0.4996, 0.5, 0.5], ["Ca", "1b", 0.4842, 0.5, 0.999], ["Mn", "2c", 0.2499, 0.2517, 0.249], ["Mn", "2c", 0.2503, 0.2519, 0.7506], ["Mn", "2c", 0.7435, 0.2512, 0.7507], ["Fe", "2c", 0.7437, 0.251, 0.2496], ["O", "1a", 0.2609, 0, 0.2714], ["O", "1a", 0.2653, 0, 0.7288], ["O", "1a", 0.7218, 0, 0.784], ["O", "1a", 0.7279, 0, 0.219], ["O", "1b", 0.2395, 0.5, 0.2159], ["O", "1b", 0.2346, 0.5, 0.7835], ["O", "1b", 0.758, 0.5, 0.7183], ["O", "1b", 0.7529, 0.5, 0.278], ["O", "2c", -0.0032, 0.2373, 0.7634], ["O", "2c", 0.2391, 0.2767, 0.5004], ["O", "2c", 0.2714, 0.223, -0.0004], ["O", "2c", 0.4959, 0.2746, 0.7325], ["O", "2c", 0.4952, 0.2689, 0.2676], ["O", "2c", 0.7232, 0.2812, -0.0019], ["O", "2c", 0.7586, 0.2228, 0.5018], ["O", "2c", 0.998, 0.242, 0.2372]], "relaxed_in": "r²SCAN+U (U = 1.7 eV on Mn and 2.5 eV on Fe)", "starting_structure": "a calculated one from the Materials Project"}, "values": {"band_gap_eV": 0.0, "gap_of_one_spin_eV": 1.56, "sizes_of_the_largest_moments_within_atomic_spheres_μB": {"Fe": 3.46, "Mn": 2.67}}, "ground_state": {"method": "r²SCAN+U", "program": "dft", "energy_above_hull_meV_per_atom": 41, "band_gap_eV": 0.0, "magnetic_order": "ferrimagnetic", "kind_of_order_is_decided_in_this_method": false}, "notes_on_the_results": {"notes": ["It is a half-metal in HSE06: the minority spin has a gap of 1.56 eV, with the Fermi level about 0.5 eV above the gap's lower edge.", "In r²SCAN+U it is a half-metal too.", "The remaining notes are on the crystal's structure and ground state.", "The magnetic order is undecided, since the lowest states are too close to rank with confidence.", "The crystal comes out as a metal with its U, which suits insulators: a U favours moments, and an order of charges or orbitals that would open a gap can be missed."]}, "run_times": {"this_property": ["HSE06 single point with band energies, 2 runs (40 atoms, 36 k-points, bands at 8 k-points, spin-polarised): 6.1 to 6.7 min each on 32 vCPUs (Intel Xeon).", "PBEsol+U single point, 6 runs (40 atoms, 8 k-points, spin-polarised): 39 to 49 s each on 4 vCPUs (Intel Xeon), summing to 4.3 min.", "PBEsol+U search for the lowest filling of the orbitals (40 atoms, 8 k-points, spin-polarised, light settings): 45 s on 4 vCPUs (Intel Xeon).", "Together these used 7.2 vCPU-hours."]}}